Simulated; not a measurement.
{"formula": "Ca8Mg2Ni", "space_group": "C2/m", "property": "magnetic moments under pressure", "method": {"name": "r²SCAN, from cells of slightly less and more volume with the shape and atoms relaxed, at 0 K", "program": "dft", "known_error": "In our tests of r²SCAN on three strongly magnetic metals, the net moment's fall with pressure was within 12% of the measured one in two of them, but three times too small in YFe₂, and in 29 crystals whose d ln m/d ln V was 1 or more, another meta-GGA found no magnetic order in half, and typically differed by a factor of two in the rest."}, "caution": "Some of these results are doubtful; see the notes after them.", "values": {"log_moment_slope_with_log_volume": null, "hydrostatic_bulk_modulus_GPa": null}, "structure": {"cell": {"a": 19.047, "b": 5.814, "c": 7.21, "beta": 110.61}, "sites": [["Ca", "4i", 0.0918, 0, 0.4034], ["Ca", "4i", 0.1367, 0, 0.9436], ["Ca", "4i", 0.2943, 0, 0.7258], ["Ca", "4i", 0.4867, 0, 0.2178], ["Mg", "4i", 0.3188, 0, 0.282], ["Ni", "2a", 0, 0, 0]], "relaxed_in": "r²SCAN", "starting_structure": "a calculated one from the Alexandria database"}, "ground_state": {"method": "r²SCAN", "program": "dft", "energy_above_hull_meV_per_atom": 69, "magnetic_order": "ferrimagnetic", "kind_of_order_is_decided_in_this_method": false}, "notes_on_the_results": {"notes": ["Under pressure the cell's shape doesn't follow smoothly, so the numbers that follow may be far off, and don't count as results. With 2% less and more volume (steps of 0.02 in ln V), and the shape and atoms relaxed, in the same magnetic order, the pressure changes by +0.47 and −0.44 GPa, which is a bulk modulus of 22.7 GPa. Each 1% of volume changes a by 0.35%, b by 0.36% and c by 0.30%, and the angles too. The integral of the spin density's size, which is 0.07 μB per atom, changes by −5.95% when squeezed and by +5.63% when stretched, so d ln m/d ln V is 2.90. The net moment changes by −0.005 and +0.004 μB per formula unit.", "The remaining notes are on the crystal's structure and ground state.", "The magnetic order is undecided, since the lowest states are too close to rank with confidence. DFT often gives a metal weak moments that the real one lacks, so this one's may not be real."]}, "run_times": {"this_property": ["r²SCAN relaxation in a fixed cell, 11 runs (11 atoms, 243 k-points, spin-polarised): from 56 s (2 steps) to 6.3 min (4 steps) on 16 vCPUs, summing to 30 min."]}}